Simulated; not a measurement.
{"material": "amorphous Si₆₇H₃₃ at 1.901 g/cm³", "family": "covalent amorphous films", "design": {"base": "Si", "second": "H", "second_percent": 33, "third": null, "third_percent": 0, "fourth": null, "fourth_percent": 0, "packing": 88}, "nominal_atomic_percent": {"H": 33.0, "Si": 67.0}, "method": "One cell of this glass, which learned potentials quenched from the melt and DFT then relaxed. One cell's values scatter about the glass's. Springs hindered gas molecules from forming while it was hot, and where there is Si they also hinder any O from bonding to C or H. The density is an input. So fast a quench leaves far more dangling bonds than a real film has, and the composition may really crystallise or unmix. VASP then calculated the cells in r²SCAN+rVV10 at one k-point, without spin. A cell counts as relaxed if no force is over 0.15 eV/Å. A learned potential proposes how the ions follow a strain or a field, and directions in which it slides are pinned. That can leave one cell's modulus a fifth too high. The moduli are Voigt's averages, an upper bound. Neighbours are counted within 0.4 Å of the sum of their covalent radii but not across four-membered rings, and their means are over the atoms other than hydrogen. The mean bond length averages each kind of bond's median, and leaves out bonds to hydrogen. The formation energy is from the elements' crystals and molecules, whose runs had their own cutoff and k-meshes, with no correction. The electrons' responses are plain r²SCAN's. The spectrum is of independent electrons on a finer mesh, with the empty bands raised by HSE06's shift. The index is at 633 nm, from ε∞ in a finite field, with that spectrum's dispersion. A defect's absorption can pull a cell's index below √ε∞.", "check_against_measurements": {"summary": "Against measurements on deposited films, at their measured densities, this method's mean error, and its root-mean-square error in a change, were: Young's modulus 15% high and 31% (9 cases, and 4 with no value); index 31% high and 76% (10 cases, and 7 with no value); dielectric constant κ 4% low and 23% (13 cases, and 1 with no value). Over amorphous materials of all sorts, they were 1% high and 2% for 50 bond lengths, and 1% high and 13% for 53 coordination numbers. The index did no better than predicting no change. No formation energy or thermal conductivity was compared.", "properties": {"Young's modulus": {"bar": "missed, with an error in a change of 31%, against a bar of 22% and 143% for predicting no change", "least_change_taken_as_resolved": "37%"}, "dielectric constant κ": {"bar": "missed, with an error in a change of 23%, against a bar of 15% and 40% for predicting no change", "least_change_taken_as_resolved": "27%"}, "mean bond length": {"bar": "missed, with an error in a change of 2.7% among films, against a bar of 2% and 22% for predicting no change", "least_change_taken_as_resolved": "4%"}, "mean coordination number": {"bar": "missed, with an error in a change of 13% (15% among films), against a bar of 10% and 69% for predicting no change", "least_change_taken_as_resolved": "17%"}}, "failed": {"refractive index": "an error in a change of 76%, against a bar of 3.5% and 18% for predicting no change"}}, "atoms_in_the_cell": {"H": 42, "Si": 86}, "density_g_per_cm3": 1.901, "youngs_modulus_gpa": 64.073, "mean_coordination": 3.988, "mean_bond_length_angstrom": 2.347, "formation_energy_ev_per_atom": 0.183, "pressure_gpa": 0.629, "static_dielectric_constant": 9.665, "refractive_index": 3.326, "bulk_modulus_gpa": 41.356, "shear_modulus_gpa": 25.799, "electronic_dielectric_constant": 8.662, "hse06_gap_between_levels_at_gamma_ev": 1.122, "failures": [], "structure_from_the_learned_potential": {"cubic_cell_side_angstrom": 12.9, "positions_angstrom": {"H": [[2.11, 10.242, 5.686], [8.36, 3.521, 10.689], [8.127, 6.949, 0.134], [9.851, 7.072, 10.805], [4.454, 9.953, 2.852], [2.48, 6.929, 7.219], [2.298, 8.904, 3.351], [3.608, 7.559, 9.466], [12.707, 7.967, 1.023], [4.677, 6.078, 6.719], [2.635, 4.808, 1.953], [5.025, 7.253, 2.561], [6.52, 2.759, 12.813], [1.114, 6.935, 3.864], [9.493, 3.367, 0.671], [8.303, 5.669, 2.158], [7.381, 0.47, 0.981], [4.037, 1.238, 2.904], [3.815, 7.222, 4.792], [0.11, 4.808, 2.54], [9.325, 7.993, 1.749], [3.08, 3.426, 3.888], [7.94, 5.938, 4.408], [7.206, 6.074, 10.694], [6.726, 9.402, 2.526], [3.671, 4.55, 6.715], [11.712, 5.351, 0.629], [11.347, 7.707, 12.538], [10.607, 2.68, 11.317], [8.242, 9.426, 0.555], [7.46, 4.659, 0.16], [5.806, 3.935, 7.256], [6.805, 11.405, 0.881], [10.242, 7.009, 3.714], [9.011, 5.132, 11.704], [2.83, 1.227, 1.256], [6.824, 3.296, 2.926], [4.59, 3.439, 2.165], [2.039, 7.098, 1.471], [6.04, 1.711, 7.674], [11.683, 6.915, 5.47], [0.863, 5.742, 5.466]], "Si": [[5.623, 12.756, 5.152], [1.275, 11.518, 8.545], [6.849, 4.352, 8.224], [3.092, 9.895, 8.205], [2.493, 3.657, 6.83], [10.781, 10.603, 8.214], [9.378, 9.978, 4.153], [12.642, 0.069, 5.354], [1.995, 0.754, 5.139], [12.119, 5.203, 12.103], [0.969, 8.405, 3.792], [0.881, 9.403, 5.914], [2.276, 11.022, 11.644], [12.711, 11.072, 1.544], [10.177, 5.436, 10.862], [12.298, 8.859, 2.146], [2.834, 0.322, 11.26], [12.076, 2.917, 11.512], [2.019, 10.329, 0.931], [3.773, 0.006, 3.689], [4.895, 7.228, 5.815], [8.982, 1.34, 8.765], [6.25, 6.129, 9.548], [9.752, 11.987, 12.067], [2.517, 4.966, 10.633], [12.836, 3.582, 3.372], [11.256, 3.876, 5.036], [3.965, 4.518, 1.357], [12.456, 5.707, 8.284], [3.989, 10.392, 10.207], [5.706, 2.47, 11.601], [11.795, 9.264, 9.845], [6.759, 8.161, 8.561], [11.761, 12.621, 3.205], [8.84, 0.224, 1.078], [11.09, 1.706, 6.141], [1.275, 4.202, 8.745], [1.846, 3.044, 4.628], [4.353, 7.613, 12.438], [5.421, 9.532, 11.76], [9.027, 4.485, 4.91], [12.384, 5.71, 6.002], [6.197, 10.584, 5.595], [5.452, 11.403, 0.28], [0.325, 7.536, 9.422], [1.744, 8.127, 7.711], [2.194, 1.747, 0.016], [8.323, 7.562, 6.921], [7.46, 11.327, 9.166], [11.854, 1.845, 2.199], [9.562, 9.519, 6.512], [9.512, 12.203, 9.701], [10.997, 2.44, 8.361], [0.126, 2.317, 9.469], [8.099, 2.813, 3.535], [12.605, 11.202, 6.878], [5.255, 6.449, 1.329], [12.794, 1.401, 0.145], [0.241, 10.97, 10.627], [5.112, 0.586, 7.393], [7.385, 2.769, 9.855], [8.886, 9.782, 12.169], [1.859, 0.756, 9.152], [5.35, 12.205, 9.418], [7.472, 5.903, 0.953], [8.738, 5.231, 7.149], [7.188, 9.289, 3.939], [9.613, 2.341, 1.75], [2.144, 7.974, 0.27], [5.083, 9.191, 7.106], [8.024, 11.19, 6.915], [4.164, 6.52, 10.378], [10.519, 8.365, 11.512], [3.554, 3.534, 12.173], [9.388, 12.186, 3.245], [7.804, 0.699, 4.521], [10.433, 4.7, 8.667], [7.327, 9.435, 10.458], [12.066, 12.115, 12.406], [8.944, 0.54, 6.527], [7.067, 7.22, 4.963], [1.027, 6.59, 11.493], [5.129, 0.239, 11.54], [3.913, 11.11, 2.085], [2.975, 1.414, 7.213], [10.232, 8.249, 2.889]]}}, "structure_relaxed_by_dft": {"cubic_cell_side_angstrom": 12.9, "positions_angstrom": {"H": [[2.097, 10.219, 5.742], [8.298, 3.615, 10.651], [8.108, 6.994, 0.036], [9.841, 7.065, 10.738], [4.474, 9.949, 2.872], [2.481, 6.874, 7.307], [2.24, 8.989, 3.34], [3.62, 7.588, 9.498], [12.73, 7.948, 1.047], [4.615, 6.214, 6.826], [2.672, 4.802, 1.975], [5.078, 7.279, 2.536], [6.512, 2.775, 12.802], [1.153, 6.935, 3.834], [9.582, 3.331, 0.666], [8.361, 5.59, 2.009], [7.388, 0.483, 1.071], [3.998, 1.258, 2.897], [3.562, 7.339, 4.948], [0.116, 4.782, 2.624], [9.276, 8.029, 1.725], [3.178, 3.327, 3.972], [7.178, 6.089, 4.128], [7.24, 6.03, 10.567], [6.717, 9.54, 2.515], [3.672, 4.586, 6.721], [11.67, 5.413, 0.66], [11.359, 7.626, 12.555], [10.6, 2.755, 11.318], [8.207, 9.395, 0.563], [7.398, 4.705, 12.868], [5.79, 3.907, 7.147], [6.858, 11.391, 0.837], [10.142, 6.946, 3.691], [9.047, 5.131, 11.707], [2.853, 1.221, 1.27], [6.94, 3.28, 2.903], [4.647, 3.414, 2.112], [2.093, 7.073, 1.497], [6.092, 1.733, 7.734], [11.694, 6.793, 5.371], [0.919, 5.67, 5.458]], "Si": [[5.675, 12.839, 5.159], [1.241, 11.537, 8.57], [6.855, 4.339, 8.089], [3.043, 9.905, 8.254], [2.511, 3.668, 6.842], [10.726, 10.548, 8.222], [9.365, 9.953, 4.155], [12.694, 12.881, 5.404], [2.038, 0.689, 5.206], [12.127, 5.234, 12.146], [0.947, 8.404, 3.803], [0.879, 9.336, 5.952], [2.285, 10.994, 11.652], [12.73, 11.042, 1.562], [10.206, 5.435, 10.843], [12.257, 8.831, 2.155], [2.829, 0.305, 11.289], [12.078, 2.953, 11.557], [2.048, 10.324, 0.946], [3.802, 0.024, 3.708], [4.726, 7.355, 5.88], [8.974, 1.354, 8.818], [6.25, 6.108, 9.443], [9.751, 11.96, 12.112], [2.507, 4.98, 10.625], [12.89, 3.53, 3.431], [11.298, 3.719, 5.113], [3.992, 4.514, 1.349], [12.432, 5.728, 8.255], [4.003, 10.388, 10.219], [5.697, 2.482, 11.585], [11.78, 9.248, 9.864], [6.738, 8.173, 8.514], [11.802, 12.591, 3.244], [8.85, 0.215, 1.129], [11.178, 1.609, 6.211], [1.259, 4.228, 8.741], [1.896, 2.976, 4.658], [4.386, 7.608, 12.425], [5.453, 9.532, 11.751], [9.254, 4.692, 4.678], [12.421, 5.626, 5.967], [6.189, 10.66, 5.62], [5.482, 11.412, 0.275], [0.308, 7.524, 9.447], [1.744, 8.089, 7.747], [2.208, 1.75, 0.033], [8.233, 7.517, 6.826], [7.471, 11.299, 9.167], [11.909, 1.815, 2.23], [9.539, 9.454, 6.488], [9.505, 12.201, 9.741], [10.997, 2.439, 8.402], [0.127, 2.351, 9.518], [8.221, 2.886, 3.58], [12.58, 11.114, 6.906], [5.291, 6.444, 1.316], [12.802, 1.393, 0.15], [0.231, 10.954, 10.65], [5.148, 0.625, 7.417], [7.354, 2.817, 9.814], [8.884, 9.737, 12.187], [1.846, 0.777, 9.191], [5.371, 12.194, 9.404], [7.494, 5.9, 0.841], [8.764, 5.19, 6.972], [7.133, 9.367, 3.937], [9.672, 2.329, 1.772], [2.187, 7.97, 0.304], [5.039, 9.301, 7.145], [8.057, 11.19, 6.92], [4.187, 6.51, 10.361], [10.533, 8.324, 11.547], [3.544, 3.543, 12.161], [9.424, 12.166, 3.29], [7.887, 0.758, 4.549], [10.395, 4.728, 8.609], [7.363, 9.391, 10.439], [12.076, 12.102, 12.428], [8.999, 0.525, 6.573], [6.824, 7.307, 4.918], [1.044, 6.612, 11.52], [5.141, 0.238, 11.528], [3.948, 11.119, 2.103], [2.998, 1.43, 7.272], [10.183, 8.212, 2.884]]}}, "run_times": ["melt and quenches on learned NEPs in LAMMPS, and an anneal on PET-MAD-S 1.6, 6 runs (128 to 132 atoms): 7,434 to 8,488 s each on 4 vCPUs (AMD EPYC).", "r²SCAN+rVV10 relaxation in VASP, 6 runs (128 to 132 atoms): 387 to 1,343 s each on 16 vCPUs (AMD EPYC, Intel Xeon).", "r²SCAN response to a field in VASP, 3 runs (128 to 132 atoms): 554 to 1,686 s each on 16 vCPUs (AMD EPYC, Intel Xeon).", "r²SCAN+rVV10 force constants in VASP, 3 runs (128 to 132 atoms): 278 to 1,296 s each on 16 vCPUs (AMD EPYC, Intel Xeon).", "r²SCAN+rVV10 elastic constants in VASP, 6 runs (128 to 132 atoms): 697 to 3,019 s each on 16 vCPUs (AMD EPYC).", "HSE06 levels in VASP, 4 runs (128 to 132 atoms): 87 to 153 s each on 16 vCPUs (AMD EPYC).", "r²SCAN optical spectrum in VASP, 4 runs (128 to 132 atoms): 312 to 379 s each on 16 vCPUs (AMD EPYC).", "r²SCAN response to a field in VASP (again, by damped steps, as the Born charges had missed their sum rule) (132 atoms): 3,587 s on 16 vCPUs (AMD EPYC).", "r²SCAN response to a field in VASP, with no result: 95 s on 16 vCPUs (AMD EPYC)."]}